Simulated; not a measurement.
{"formula": "Ga2Te2Se", "space_group": "Cc", "property": "dielectric response", "method": {"name": "r²SCAN perturbation theory for the field, and r²SCAN+rVV10 finite displacements for the vibrations, at 0 K", "program": "dft", "known_error": "In our tests against measurements, in r²SCAN, electronic permittivities of main-group and closed-shell compounds were typically 4% too high (65 crystals), and static ones under 20 were 4% off (85, mostly measured at room temperature)."}, "notes": ["In our tests on crystals that have gaps under 1.5 eV and no Pb or Bi, the electronic permittivity was up to 40% off.", "The indices and the reflectance, at normal incidence, hold well below the gap and above the vibrations, and the polarisability is by Clausius and Mossotti's relation. A single permittivity is a mean over directions, and the single index and the reflectance follow from the mean electronic permittivity. The principal indices are listed lowest first, and the birefringence is their spread.", "Tensors have x along a and y in the plane of a and b, and a Born tensor is that of the atom at its site's listed position, with a row for each direction of the field. An element's sites are numbered in the structure's order.", "The listed frequencies are harmonic, at Γ and transverse, with each degenerate set given once. Stability away from Γ wasn't calculated.", "The static permittivity is for a cell that keeps its shape, so it leaves out any part from a piezoelectric strain.", "The values leave out spin–orbit coupling.", "The remaining notes are on the crystal's structure and ground state.", "The gap in r²SCAN+rVV10 is typically 20 to 30% too narrow, by our tests.", "With spin–orbit coupling a gap in r²SCAN+rVV10 is usually too narrow, so it needn't be nearer the real one than the gap without."], "caution": "Some of these results are doubtful; see the notes after them.", "values": {"static_permittivity": 11.6, "electronic_permittivity": 8.19, "ionic_permittivity": 3.4, "refractive_index": 2.86, "principal_refractive_indices": [2.793, 2.867, 2.922], "birefringence": 0.13, "reflectance_below_the_gap": 0.232, "electronic_polarisability_Å3_per_formula_unit": 24.8, "static_permittivity_tensor": [[10.6, 0, -1.6], [0, 10.8, 0], [-1.6, 0, 13.3]], "electronic_permittivity_tensor": [[7.9, 0, -0.26], [0, 8.22, 0], [-0.26, 0, 8.44]], "born_charges_e": [{"site": "Ga1", "mean": 2.54, "tensor": [[2.44, 0.41, 0.06], [-0.71, 2.59, 0.25], [-0.29, 0.07, 2.61]]}, {"site": "Ga2", "mean": 2.54, "tensor": [[2.46, 0.55, -0.46], [-0.48, 2.43, 0.13], [0.08, 0.46, 2.72]]}, {"site": "Te1", "mean": -1.64, "tensor": [[-1.18, -0.52, 0.59], [-0.49, -1.74, -0.23], [0.41, -0.13, -2.01]]}, {"site": "Te2", "mean": -1.54, "tensor": [[-1.91, 0.07, 0.11], [0.1, -0.81, 0.49], [0.15, 0.52, -1.89]]}, {"site": "Se", "mean": -1.9, "tensor": [[-1.81, -0.65, -0.31], [-0.63, -2.47, 0.1], [-0.35, -0.05, -1.42]]}], "infrared_active_frequencies_cm-1": [41, 43, 57, 57, 65, 69, 79, 86, 91, 92, 105, 127, 151, 154, 157, 174, 177, 178, 182, 195, 198, 202, 204, 262, 263, 269, 273], "permittivity_that_each_adds": [0.3, 0.0, 0.09, 0.49, 0.01, 0.06, 0.01, 0.01, 0.0, 0.07, 0.07, 0.07, 0.0, 0.01, 0.01, 0.38, 0.47, 0.3, 0.06, 0.22, 0.01, 0.25, 0.01, 0.22, 0.13, 0.08, 0.07], "other_optical_frequencies_cm-1": [], "highest_polar_longitudinal_frequency_cm-1": 280}, "structure": {"cell": {"a": 12.297, "b": 7.06, "c": 7.907, "beta": 120.76}, "sites": [["Ga", "4a", 0, 0.057, 0], ["Ga", "4a", 0.1551, 0.3948, 0.4973], ["Te", "4a", 0.0133, 0.4159, 0.1093], ["Te", "4a", 0.3562, 0.3877, 0.1137], ["Se", "4a", 0.1992, 0.0888, 0.6331]], "relaxed_in": "r²SCAN+rVV10", "starting_structure": "a calculated one from the Open Quantum Materials Database"}, "ground_state": {"method": "r²SCAN+rVV10", "program": "dft", "energy_above_hull_meV_per_atom": 15, "magnetic_order": "none"}, "notes_on_the_results": {"notes": ["The least direct gap is only 1.47 eV in r²SCAN+rVV10, whose gaps are usually too narrow, so the electronic permittivity and the figures that grow with it may be too large. In our tests r²SCAN's ε∞ was 7% above measurement in GaAs, but 29% in Cu₂O, whose band edge has d states.", "Of the 3.40 that the ions add to the mean permittivity, 0.49 comes from the vibration at 57 cm⁻¹ (kinetic energy 59% Se, 23% Te and 18% Ga), 0.47 from that at 177 cm⁻¹ (63% Ga and 36% Te) and 0.38 from that at 174 cm⁻¹ (51% Ga and 45% Te). The lowest vibration that adds 0.1 or more is at 41 cm⁻¹ (39% Te, 34% Se and 27% Ga), and adds 0.30. The polar vibrations' mean frequency, weighted by what each adds and taken over inverse squares, is 87 cm⁻¹.", "The lowest optical vibration's kinetic energy is 39% Te, 34% Se and 27% Ga, and the highest one's 66% Ga and 32% Se."]}, "run_times": {"this_property": ["r²SCAN+rVV10 finite-difference Γ-point phonons with their ground state (10 atoms, 100 k-points): 4.3 min on 16 vCPUs (Intel Xeon).", "r²SCAN DFPT permittivity and Born charges with their ground state (10 atoms, 100 k-points, further k-points of its own for the field's response): 96 s on 16 vCPUs (AMD EPYC).", "Together these used 94 vCPU-minutes."]}}